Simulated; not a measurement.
{"formula": "Ca3Fe2O6", "space_group": "I4/mmm", "property": "shifts of the vibrations at Γ with pressure", "method": {"name": "harmonic modes at Γ, from force constants by displacements in r²SCAN+U, in cells with 2% less and more volume, with the shape and atoms relaxed, in the same magnetic order", "program": "The DFT code, with our own scripts for the modes and their slopes", "known_error": "We haven't tested a magnet's slopes against measurement, but in 14 insulators without moments, half of 62 measured slopes, all under 10 cm⁻¹ per GPa, were met within 0.4."}, "notes": ["A Grüneisen parameter is −d ln ν/d ln V, and a slope is that times the frequency over the bulk modulus, both at zero pressure and 0 K.", "In our tests, two codes' Grüneisen parameters differed by up to 0.15 for lines above 170 cm⁻¹, and mostly by up to 0.4 for those from 90 to 150, and none under 90 was compared. For a line near 90 cm⁻¹ that pressure softens fast, they were −5.9 and −4.4.", "Polar modes are taken at their transverse frequencies.", "The magnetic order lowers the symmetry, and so splits some lines. Their means are given.", "Wavevectors q are in the reciprocal axes of the conventional cell.", "The remaining notes are on the crystal's structure and ground state.", "In our tests on oxides, the gap in r²SCAN with a U missed measured ones by 0.5 eV on average, and was about as often too wide as too narrow.", "r²SCAN+U can choose the wrong magnetic order, or give one to a crystal that really has none."], "caution": "Some of these results are doubtful; see the notes after them.", "values": {"highest_mode_slope_cm-1_per_GPa": 4.7, "highest_mode_gruneisen_parameter": 0.9, "least_gruneisen_parameter_of_modes_from_50_cm-1": 0.63, "modes": [{"frequency_cm-1": 56, "symmetry": "Eu", "allowed_in": "infrared", "gruneisen_parameter": 12.4, "slope_cm-1_per_GPa": 5.3, "kinetic_energy_and_motion": "Ca 52%, O 47%"}, {"frequency_cm-1": 74, "symmetry": "Eg", "allowed_in": "Raman", "gruneisen_parameter": 7.1, "slope_cm-1_per_GPa": 4.0, "kinetic_energy_and_motion": "Ca 78%"}, {"frequency_cm-1": 130, "symmetry": "Eg", "allowed_in": "Raman", "gruneisen_parameter": 2.8, "slope_cm-1_per_GPa": 2.7, "kinetic_energy_and_motion": "O 54%, Fe 43%"}, {"frequency_cm-1": 160, "symmetry": "B2u", "allowed_in": "neither Raman nor infrared", "gruneisen_parameter": 2.7, "slope_cm-1_per_GPa": 3.3, "kinetic_energy_and_motion": "O 100%"}, {"frequency_cm-1": 167, "symmetry": "Eu", "allowed_in": "infrared", "gruneisen_parameter": 0.8, "slope_cm-1_per_GPa": 1.0, "kinetic_energy_and_motion": "Ca 55%, O 45%"}, {"frequency_cm-1": 192, "symmetry": "A1g", "allowed_in": "Raman", "gruneisen_parameter": 1.28, "slope_cm-1_per_GPa": 1.9, "kinetic_energy_and_motion": "Fe 75%, O 22%"}, {"frequency_cm-1": 211, "symmetry": "A2u", "allowed_in": "infrared", "gruneisen_parameter": 3.2, "slope_cm-1_per_GPa": 5.1, "kinetic_energy_and_motion": "Ca 60%, O 30%"}, {"frequency_cm-1": 237, "symmetry": "Eu", "allowed_in": "infrared", "gruneisen_parameter": 1.86, "slope_cm-1_per_GPa": 3.3, "kinetic_energy_and_motion": "Ca 52%, Fe 27%, O 21%"}, {"frequency_cm-1": 249, "symmetry": "Eg", "allowed_in": "Raman", "gruneisen_parameter": 0.63, "slope_cm-1_per_GPa": 1.2, "kinetic_energy_and_motion": "O 77%, Ca 17%"}, {"frequency_cm-1": 264, "symmetry": "B1g", "allowed_in": "Raman", "gruneisen_parameter": 1.91, "slope_cm-1_per_GPa": 3.8, "kinetic_energy_and_motion": "O 100%"}, {"frequency_cm-1": 277, "symmetry": "A1g", "allowed_in": "Raman", "gruneisen_parameter": 1.84, "slope_cm-1_per_GPa": 3.8, "kinetic_energy_and_motion": "Ca 94%"}, {"frequency_cm-1": 283, "symmetry": "A2u", "allowed_in": "infrared", "gruneisen_parameter": 1.27, "slope_cm-1_per_GPa": 2.7, "kinetic_energy_and_motion": "Ca 80%"}, {"frequency_cm-1": 310, "symmetry": "Eu", "allowed_in": "infrared", "gruneisen_parameter": 1.68, "slope_cm-1_per_GPa": 3.9, "kinetic_energy_and_motion": "O 66%, Fe 30%"}, {"frequency_cm-1": 314, "symmetry": "Eg", "allowed_in": "Raman", "gruneisen_parameter": 1.49, "slope_cm-1_per_GPa": 3.5, "kinetic_energy_and_motion": "O 65%, Fe 32%"}, {"frequency_cm-1": 382, "symmetry": "A2u", "allowed_in": "infrared", "gruneisen_parameter": 0.74, "slope_cm-1_per_GPa": 2.1, "kinetic_energy_and_motion": "O 45%, Fe 40%, Ca 15%"}, {"frequency_cm-1": 443, "symmetry": "A1g", "allowed_in": "Raman", "gruneisen_parameter": 0.74, "slope_cm-1_per_GPa": 2.5, "kinetic_energy_and_motion": "O 86%"}, {"frequency_cm-1": 613, "symmetry": "Eg", "allowed_in": "Raman", "gruneisen_parameter": 1.89, "slope_cm-1_per_GPa": 8.7, "kinetic_energy_and_motion": "O 92%; stretches Fe–O"}, {"frequency_cm-1": 617, "symmetry": "Eu", "allowed_in": "infrared", "gruneisen_parameter": 1.87, "slope_cm-1_per_GPa": 8.7, "kinetic_energy_and_motion": "O 92%; stretches Fe–O"}, {"frequency_cm-1": 685, "symmetry": "A2u", "allowed_in": "infrared", "gruneisen_parameter": 1.01, "slope_cm-1_per_GPa": 5.2, "kinetic_energy_and_motion": "O 87%; stretches Fe–O"}, {"frequency_cm-1": 696, "symmetry": "A1g", "allowed_in": "Raman", "gruneisen_parameter": 0.9, "slope_cm-1_per_GPa": 4.7, "kinetic_energy_and_motion": "O 87%; stretches Fe–O"}], "bulk_modulus_GPa": 133, "percent_change_of_axes_for_1_percent_of_volume": {"a": 0.3, "c": 0.4}}, "structure": {"cell": {"a": 3.819, "c": 18.809}, "sites": [["Ca", "2a", 0, 0, 0], ["Ca", "4e", 0, 0, 0.1806], ["Fe", "4e", 0, 0, 0.399], ["O", "4e", 0, 0, 0.2992], ["O", "8g", 0, 0.5, 0.0817]], "relaxed_in": "r²SCAN+U (U = 2.5 eV on Fe)", "starting_structure": "a calculated one from the Open Quantum Materials Database"}, "ground_state": {"method": "r²SCAN+U", "program": "dft", "energy_above_hull_meV_per_atom": 43, "magnetic_order": "antiferromagnetic"}, "notes_on_the_results": {"notes": ["Its harmonic spectrum, by frozen waves, has a mode of 114i cm⁻¹ at q = (1/2, 1/2, 0), so the crystal may distort at 0 K, and all of this is for the undistorted structure."]}, "run_times": {"this_property": ["r²SCAN+U relaxation in a fixed cell, 6 runs (22 atoms, 189 k-points, spin-polarised): from 19 s (2 steps) to 45 s (4 steps) on 16 vCPUs (AMD EPYC), summing to 3.0 min.", "r²SCAN+U finite-difference Γ-point phonons with their ground state, 3 runs (22 atoms, 75 k-points, spin-polarised): 1.8 to 3.7 min each on 16 vCPUs, summing to 7.3 min.", "Together these used 2.7 vCPU-hours."]}}